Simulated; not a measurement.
{"formula": "Y3RhPt2In2Sn", "space_group": "Amm2", "property": "relaxed structure and formation energy", "method": {"name": "r²SCAN", "program": "dft", "known_error": "On alloys and other crystals with few anions or none in our tests, it missed measured formation enthalpies by 0.05 eV per atom and volumes by 1.5% on average. Its competing phases and elements may have used any of our builds. Put on one zero, their energies agreed within 0.13 meV per atom in nine of ten, but about one magnetic run in fifty ended in another state."}, "notes": ["A learned potential took the relaxation's first steps, and DFT finished it. No distortion of lower symmetry was looked for, except any that an order of spins or orbitals brings, so the crystal may be unstable against one.", "The values with spin–orbit coupling rest on a further run, with no atom moved. All the others leave it out.", "The hull is built from a list of measured and predicted phases of these elements, in the same method. Most of those were relaxed by a learned potential and then loosely by DFT, which in a few left the potential's cell as it was.", "In our tests the cohesive energies of 22 transition metals missed by 0.4 eV per atom on average, and a compound carries its elements' errors in proportion.", "The states at the Fermi level are averaged over about 0.1 eV.", "A label such as Y1 counts that element's sites, in the structure's order.", "Our list of phases has no other structure of this formula, so none was compared.", "r²SCAN puts grey tin, the reference for Sn, about 0.1 eV per atom too far below white tin, the metal (against the real difference in Mehl et al., arXiv:2010.07168). So a metal's formation energy can be about 0.1 eV too high for each Sn atom, as our fit to measured intermetallics also finds, with a wide scatter. That changes its energy above the hull only where elemental Sn is a competing phase."], "values": {"formation_energy_eV_per_atom": -1.079, "energy_above_hull_meV_per_atom": 0, "cohesive_energy_eV_per_atom": 5.21, "band_gap_eV": 0.0, "states_at_fermi_level_per_eV_per_atom": 0.66, "unenhanced_sommerfeld_coefficient_mJ_per_K2_per_mol_of_atoms": 1.55, "density_g_per_cm3": 9.55, "volume_Å3_per_atom": 21.41, "magnetic_order": "none", "formation_energy_with_spin_orbit_eV_per_atom": -1.071, "band_gap_with_spin_orbit_eV": 0.0, "states_at_fermi_level_with_spin_orbit_per_eV_per_atom": 0.57, "dimensions_of_bonding": 3, "is_polar": true, "nearest_neighbours_Å": {"Rh–Sn": 2.69, "Rh–In": 2.76, "Pt–Sn": 2.88, "Y–Pt": 3.0}, "neighbours": {"Y1": "4 Pt at 3.00 Å, 1 Rh at 3.17 Å, 2 Sn at 3.20 Å and 4 In at 3.32 Å", "Y2": "4 Pt at 3.00 Å, 1 Rh at 3.09 Å, 4 In (2 at 3.20 and 2 at 3.33 Å) and 2 Sn at 3.33 Å", "Rh": "2 Sn at 2.69 Å, 4 In at 2.76 Å and 3 Y (2 at 3.09 and 1 at 3.17 Å)", "Pt": "1 Sn at 2.88 Å, 2 In at 2.89 Å and 6 Y at 3.00 Å", "In": "2 Rh at 2.76 Å, 2 Pt at 2.89 Å and 6 Y (2 at 3.20, 2 at 3.32 and 2 at 3.33 Å)", "Sn": "2 Rh at 2.69 Å, 2 Pt at 2.88 Å and 6 Y (2 at 3.20 and 4 at 3.33 Å)"}, "shortest_distances_of_other_pairs_Å": {"In–In": 3.41, "In–Sn": 3.41, "Y–Y": 3.8, "Rh–Rh": 3.8, "Pt–Pt": 3.8, "Sn–Sn": 3.8}, "lowest_mixture_of_other_formulas": [{"formula": "Y3RhPt2In3", "space_group": "P-62m", "share_of_atoms": 0.667, "formation_energy_eV_per_atom": -1.042, "structure_is_from": "OQMD"}, {"formula": "Y3RhPt2Sn3", "space_group": "P-62m", "share_of_atoms": 0.333, "formation_energy_eV_per_atom": -1.144, "structure_is_from": "OQMD"}], "energy_above_that_mixture_meV_per_atom": -3}, "structure": {"cell": {"a": 3.796, "b": 13.268, "c": 7.653}, "sites": [["Y", "2a", 0, 0, 0], ["Y", "4d", 0, 0.2037, 0.391], ["Rh", "2a", 0, 0, 0.5855], ["Pt", "4e", 0.5, 0.1664, 0.0952], ["In", "4e", 0.5, 0.1284, 0.7232], ["Sn", "2b", 0.5, 0, 0.337]], "relaxed_in": "r²SCAN", "before_relaxation": {"source": "a calculated one from the Open Quantum Materials Database", "space_group": "Amm2", "cell": {"a": 3.821, "b": 13.34, "c": 7.686}, "sites": [["Y", "2a", 0, 0, 0], ["Y", "4d", 0, 0.203, 0.3918], ["Rh", "2a", 0, 0, 0.5892], ["Pt", "4e", 0.5, 0.1662, 0.0957], ["In", "4e", 0.5, 0.1294, 0.7244], ["Sn", "2b", 0.5, 0, 0.3383]]}}, "notes_on_the_results": {"notes": ["The formation energy is relative to hcp Y (ferromagnetic in r²SCAN, unlike the real metal; the moments lower that metal by about 40 meV per Y atom), fcc Rh, fcc Pt, tetragonal In and grey Sn.", "No lower state came from starting with parallel or opposed spins."]}, "run_times": {"relaxation_and_ground_state": ["The learned potential PET-MAD, first guess at the structure, which DFT may not use (9 atoms): 14 s on 4 vCPUs (AMD EPYC).", "r²SCAN single point, 12 runs (9 atoms): from 17 s (168 k-points, light settings) to 46 s (480 k-points) on 4 vCPUs (AMD EPYC), summing to 6.5 min.", "r²SCAN single point (18 atoms, 84 k-points, spin-polarised, light settings): 14 s on 16 vCPUs (AMD EPYC).", "r²SCAN relaxation, 2 runs (9 atoms, 5 steps): 14 s (224 k-points) and 19 s (480 k-points) on 16 vCPUs (AMD EPYC).", "r²SCAN single point with band energies (9 atoms, 210 k-points, bands at 202 k-points): 17 s on 16 vCPUs (AMD EPYC).", "r²SCAN single point with density of states (9 atoms, 128 k-points, 1,024-point k-mesh for the density of states): 12 s on 16 vCPUs (AMD EPYC).", "r²SCAN+SOC single point with density of states (9 atoms, 128 k-points, 1,024-point k-mesh for the density of states): 42 s on 16 vCPUs (AMD EPYC).", "Together these used 58 vCPU-minutes."]}}